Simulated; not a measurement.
{"property": "hyperfine couplings of a paramagnetic defect, as ESR and ENDOR would see them", "host": "polar orthorhombic HfO₂", "formula": "HfO2", "defect": "F on a site of O next to N on a site of O", "symbol": "F_O–N_O", "charge": 1, "spin_S": "1/2", "lies_on": "site 1 of O's 2 kinds (3 Hf at a mean 2.10 Å in the crystal) and site 1 of O's 2 kinds (3 Hf at a mean 2.10 Å in the crystal)", "method": "Every coupling is calculated by DFT, and not measured, in the plane-wave PAW program VASP 6.6.1 (a patched build), with the tensors as in Szász, Hornos, Marsman and Gali (Phys. Rev. B 88, 075202). Each is under its method's name: the screened hybrid HSE06; DD-PBE0, an unscreened hybrid with a share of 1/ε∞ = 0.212 of exact exchange (with ε∞ from r²SCAN in our DFT code); the meta-GGA r²SCAN; or the GGA PBEsol. With less exact exchange a trapped carrier tends to spread further. The cell has 144 sites, on r²SCAN's lattice from our DFT code, with the Γ point alone, a cutoff of 400 eV and the PAW files F, Hf_sv, N and O. The starting structure and the spin came from an earlier search over sites, shapes and spins, in r²SCAN and HSE06 in our DFT code. HSE06 relaxed it at that spin, aiming at forces under 0.05 eV/Å. Each method was then made self-consistent at that one structure and spin, from HSE06's orbitals. The contact term includes VASP's perturbative term for the core's polarisation at F, N and O, which VASP finds with a GGA's potential in every method. It leaves out the frozen core's polarisation at Hf. No quadrupole coupling is given for Hf, as the field gradient there depends too much on the PAW file or on spin–orbit coupling. The calculation is scalar-relativistic, with no spin–orbit coupling, and so has no g shift and no orbital term. It has no vibrations either. Nuclear spins, moments and abundances are from EasySpin's table, after Stone (IAEA INDC(NDS)-0658 and 0650).", "lab_check": "For nuclei other than transition-metal guests' own, the method passed its check against 73 measured couplings of 45 centres: HSE06's median error in a coupling's size was 7%, with 65 within 30%. DD-PBE0's was 7%, r²SCAN's 10% and PBEsol's 19%. HSE06's median error in 16 measured quadrupole couplings' sizes was 8%, and 58 of 71 centres had the point group of their source's model. Signs weren't checked, and many of the measured values were read from abstracts or from others' tables. Another 8 measured centres have no finished calculation.", "known_error": "In tests in HSE06 on a few centres, the largest coupling of the atom with the most spin changed by up to 7% in a cell twice as large (5 centres, in SiC, AlN, Si₃N₄ and HfO₂), by up to 3% with a higher cutoff and finer grids (9 centres), and by under 1% when relaxed further (10). In the first two of those tests, weaker couplings changed by up to 11% and 6%. All of those were at the Γ point. For five more centres in smaller cells of InGaZnO₄, In₂O₃ and ZnO, three of them at a mean-value point, the higher cutoff and finer grids changed none by over 4%. In narrower gaps the spin reaches further, and the errors are larger: for Se⁺ in Si, in PBEsol, 512 sites on a mesh changed the nearest Si's coupling by about 20%, and a weaker one by over a factor of two. Each PAW file was tested on a few small radicals or free ions, against all-electron X2C in PySCF in the same functional, with the coupling's operator by our own code. Each isotope below has VASP's error in a for the worst test with s-like spin, and for the worst with pure p or d spin, whose a comes from polarisation alone, where there was such a test. Those errors are percentages of the all-electron HSE06 value, and a positive one lies on the side away from zero. With p or d spin, much of r²SCAN's and PBEsol's difference from HSE06 in a is this error in the core's treatment, so b and the atoms' spins compare the functionals more fairly. The field gradients weren't tested in that way. Quadrupole couplings of B, Zn, Ga, Ge and In may be somewhat off. Searching 61 defects again, with three times the random moves, found a lower state at 7 of their 183 stable charges (4%).", "definitions": "Couplings are for H = S·A·I, with the state's whole spin S, and include the sign of the isotope's magnetic moment. The isotropic part a is the contact term. The axial part b is half of the dipolar principal value of largest size, so an axial tensor has a + 2b along its axis and a − b across it. At g = 2, 28.0 MHz splits a line by 1 mT. Vzz is the electric field gradient's principal value of largest size, and η is |Vxx − Vyy|/|Vzz|. In the methods other than HSE06, b and Vzz are from the principal values whose axes lie nearest to HSE06's. An atom's spin is the net spin, in electrons, of all the space that is nearer to it than to any other atom, so a vacancy's is shared among its neighbours. The parts by angular momentum are those within its PAW sphere, which misses much of a diffuse orbital and can take in some of a neighbour's. Places are in Å from the defect's middle. They and the axes are in the Cartesian frame of the primitive cell below. A small v is a vacancy.", "notes": ["In the search for starts this host's cell held electrons even around isovalent Zr, so a weakly held electron may be partly the host's own."], "structure_in_HSE06": {"in_words": "One F lies on a 3-fold site of O, with 3 Hf at 2.13 to 2.34 Å and 4 O at 2.48 to 2.72 Å. One N lies on a 3-fold site of O, with 3 Hf at 2.10 to 2.20 Å and 2 O at 2.59 to 2.63 Å. Those two atoms are 2.86 Å apart.", "atoms_as_element_x_y_z_spin": ["F 0.62 0.00 1.29 0.00", "N -0.62 0.00 -1.29 0.84", "Hf -1.55 -1.75 -0.59 0.00", "Hf 1.50 -1.81 1.98 0.00", "Hf 1.15 1.11 -0.70 -0.01", "Hf -1.18 1.00 -3.17 -0.01", "Hf -1.28 1.04 1.97 0.00", "O -0.15 2.27 0.65 0.01", "O 0.06 2.43 -1.90 0.01", "O 3.14 -0.69 1.21 0.00", "O 1.93 -0.67 -1.31 0.05", "O -2.02 -0.68 1.22 0.01", "O -0.64 -0.01 3.71 0.00", "O -3.27 -0.71 -1.30 0.02", "O 2.47 1.98 0.67 0.00", "O 0.03 -2.66 -1.86 0.02", "O -0.10 -2.64 0.69 0.00", "O 0.56 0.01 -3.84 0.02", "O -2.55 1.96 -1.85 0.02", "O 1.97 -0.69 3.73 0.00"]}, "spin_on_all_atoms_by_element": {"HSE06": {"F": 0.0, "Hf": -0.01, "N": 0.84, "O": 0.17}, "DD-PBE0": {"F": 0.0, "Hf": -0.01, "N": 0.84, "O": 0.18}, "r²SCAN": {"F": 0.0, "Hf": -0.02, "N": 0.83, "O": 0.19}, "PBEsol": {"F": 0.0, "Hf": -0.01, "N": 0.76, "O": 0.25}}, "isotopes": {"¹⁴N": {"I": "1", "γ/2π_MHz/T": 3.078, "Q_barn": 0.02044, "natural_abundance_percent": 99.632, "tests_on_radicals": {"with s-like spin": {"all_electron_a_in_HSE06_MHz": 127, "VASP's_error_percent": {"HSE06": 2, "r²SCAN": 13, "PBEsol": 5}}, "with pure p spin": {"all_electron_a_in_HSE06_MHz": 26.2, "VASP's_error_percent": {"HSE06": 6, "r²SCAN": 67, "PBEsol": 22}}, "VASP's_error_in_b_in_HSE06_percent": 3}}, "¹⁹F": {"I": "1/2", "γ/2π_MHz/T": 40.078, "natural_abundance_percent": 100.0, "tests_on_radicals": {"with s-like spin": {"all_electron_a_in_HSE06_MHz": 999, "VASP's_error_percent": {"HSE06": -1, "r²SCAN": 7, "PBEsol": 0}}, "with pure p spin": {"all_electron_a_in_HSE06_MHz": 153, "VASP's_error_percent": {"HSE06": 32, "r²SCAN": 205, "PBEsol": 59}}, "VASP's_error_in_b_in_HSE06_percent": 1}}, "¹⁷O": {"I": "5/2", "γ/2π_MHz/T": -5.774, "Q_barn": -0.0256, "natural_abundance_percent": 0.038, "tests_on_radicals": {"with s-like spin": {"all_electron_a_in_HSE06_MHz": -275, "VASP's_error_percent": {"HSE06": 3, "r²SCAN": 15, "PBEsol": 6}}, "with pure p spin": {"all_electron_a_in_HSE06_MHz": -58.8, "VASP's_error_percent": {"HSE06": 5, "r²SCAN": 69, "PBEsol": 19}}, "VASP's_error_in_b_in_HSE06_percent": 2}}, "¹⁷⁷Hf": {"I": "7/2", "γ/2π_MHz/T": 1.728, "Q_barn": 3.37, "natural_abundance_percent": 18.6, "tests_on_radicals": {"with pure d spin": "none", "with s-like spin": {"all_electron_a_in_HSE06_MHz": 511, "VASP's_error_percent": {"HSE06": 10, "r²SCAN": 10, "PBEsol": 12}}, "VASP's_error_in_b_in_HSE06_percent": -7}}}, "about_the_shells": "No symmetry was imposed on the runs. The approximate point group has those of the crystal's operations that keep the nearby atoms within 0.07 Å (0.2 Å in a flexible network, if its bonds match), and the main spins and their couplings within 15%, in HSE06 or on a mesh if one was run. Spins and tensors are averaged over it, since the supercell and its k-point often have less symmetry than the defect. Where they split like nuclei by more than that, the group found is too low. A shell is the nuclei of one element that lie about as far from the defect's middle and whose principal values match within about 5% of the largest, by symmetry or by chance. Its values are their mean, and its place, neighbours and axis are those of one of them. Only the defect's own atoms, those with the most spin and the most strongly coupled are given, and none that lies nearly as close to the defect's image in the next cell. The values are for one frozen structure, whose spin can be gathered on fewer atoms than ESR finds. A real centre that hops or tunnels between like distortions shows their average, and one on another of the host's sites may differ.", "approximate_point_group": "C1", "shells": [{"nucleus": "¹⁴N", "count": 1, "role": "the defect's own and the one with the most spin in HSE06", "place_Å": "-0.62 0.00 -1.29", "neighbours": "3 Hf at 2.10 to 2.20 Å", "spin_on_each_atom": {"HSE06": 0.844, "DD-PBE0": 0.836, "r²SCAN": 0.826, "PBEsol": 0.76}, "spin_in_its_sphere_in_HSE06": {"s": 0.018, "p": 0.525}, "isotropic_a_MHz": {"HSE06": 19.7, "DD-PBE0": 18.7, "r²SCAN": 44.2, "PBEsol": 15.7}, "core's_part_of_a_in_HSE06_MHz": -37.8, "axial_b_MHz": {"HSE06": 37.3, "DD-PBE0": 37.1, "r²SCAN": 37.3, "PBEsol": 33.5}, "principal_values_in_HSE06_MHz": [94.3, -18.0, -17.2], "axis_of_b_in_HSE06": "0.70 -0.61 -0.37", "quadrupole_coupling_eQVzz/h_MHz": {"HSE06": 5.92, "DD-PBE0": 5.9, "r²SCAN": 5.78, "PBEsol": 5.48}, "η_in_HSE06": 0.16}, {"nucleus": "¹⁹F", "count": 1, "role": "the defect's own", "place_Å": "0.62 0.00 1.29", "from_the_nearest_atom_with_the_most_spin_Å": 2.86, "neighbours": "3 Hf at 2.13 to 2.34 Å", "spin_on_each_atom": {"HSE06": -0.002, "DD-PBE0": -0.002, "r²SCAN": -0.002, "PBEsol": -0.002}, "isotropic_a_MHz": {"HSE06": -7.34, "DD-PBE0": -7.23, "r²SCAN": -8.97, "PBEsol": -7.34}, "core's_part_of_a_in_HSE06_MHz": 0.56, "axial_b_MHz": {"HSE06": 1.86, "DD-PBE0": 1.84, "r²SCAN": 1.56, "PBEsol": 1.68}, "principal_values_in_HSE06_MHz": [-9.68, -8.72, -3.63], "axis_of_b_in_HSE06": "0.37 -0.17 0.91"}, {"nucleus": "¹⁷O", "count": 1, "place_Å": "1.93 -0.66 -1.31", "from_the_nearest_atom_with_the_most_spin_Å": 2.63, "neighbours": "3 Hf at 2.03 to 2.17 Å", "spin_on_each_atom": {"HSE06": 0.045, "DD-PBE0": 0.047, "r²SCAN": 0.051, "PBEsol": 0.064}, "spin_in_its_sphere_in_HSE06": {"s": 0.002, "p": 0.039}, "isotropic_a_MHz": {"HSE06": -16.5, "DD-PBE0": -16.0, "r²SCAN": -18.8, "PBEsol": -13.6}, "core's_part_of_a_in_HSE06_MHz": 6.32, "axial_b_MHz": {"HSE06": -7.85, "DD-PBE0": -8.07, "r²SCAN": -8.75, "PBEsol": -10.2}, "principal_values_in_HSE06_MHz": [-32.2, -8.66, -8.62], "axis_of_b_in_HSE06": "1.00 0.00 0.03", "quadrupole_coupling_eQVzz/h_MHz": {"HSE06": 1.86, "DD-PBE0": 1.82, "r²SCAN": 1.71, "PBEsol": 1.6}, "η_in_HSE06": 0.26}, {"nucleus": "¹⁷⁷Hf", "count": 1, "place_Å": "-1.55 -1.75 -0.59", "from_the_nearest_atom_with_the_most_spin_Å": 2.1, "neighbours": "1 N at 2.10 Å and 6 O at 2.13 to 2.22 Å", "spin_on_each_atom": {"HSE06": -0.002, "DD-PBE0": -0.002, "r²SCAN": -0.004, "PBEsol": 0.0}, "spin_in_its_sphere_in_HSE06": {"s": -0.001, "p": -0.001, "d": -0.004}, "isotropic_a_MHz": {"HSE06": -24.6, "DD-PBE0": -23.9, "r²SCAN": -28.1, "PBEsol": -20.2}, "axial_b_MHz": {"HSE06": 0.68, "DD-PBE0": 0.66, "r²SCAN": 0.62, "PBEsol": 0.47}, "principal_values_in_HSE06_MHz": [-25.7, -24.9, -23.3], "axis_of_b_in_HSE06": "0.74 -0.36 -0.57"}, {"nucleus": "¹⁷⁷Hf", "count": 1, "place_Å": "-1.18 1.00 -3.17", "from_the_nearest_atom_with_the_most_spin_Å": 2.2, "neighbours": "6 O at 2.03 to 2.28 Å and 1 N at 2.20 Å", "spin_on_each_atom": {"HSE06": -0.006, "DD-PBE0": -0.006, "r²SCAN": -0.007, "PBEsol": -0.004}, "spin_in_its_sphere_in_HSE06": {"s": -0.001, "d": -0.008}, "isotropic_a_MHz": {"HSE06": -20.4, "DD-PBE0": -19.8, "r²SCAN": -22.6, "PBEsol": -17.0}, "axial_b_MHz": {"HSE06": -0.45, "DD-PBE0": -0.43, "r²SCAN": -0.47, "PBEsol": -0.29}, "principal_values_in_HSE06_MHz": [-21.2, -20.2, -19.6], "axis_of_b_in_HSE06": "0.67 -0.65 0.36"}, {"nucleus": "¹⁷⁷Hf", "count": 1, "place_Å": "1.15 1.11 -0.70", "from_the_nearest_atom_with_the_most_spin_Å": 2.16, "neighbours": "5 O at 2.03 to 2.20 Å, 1 N at 2.16 Å and 1 F at 2.34 Å", "spin_on_each_atom": {"HSE06": -0.007, "DD-PBE0": -0.007, "r²SCAN": -0.009, "PBEsol": -0.006}, "spin_in_its_sphere_in_HSE06": {"s": -0.001, "d": -0.01}, "isotropic_a_MHz": {"HSE06": -17.0, "DD-PBE0": -16.5, "r²SCAN": -19.2, "PBEsol": -13.7}, "axial_b_MHz": {"HSE06": -0.76, "DD-PBE0": -0.75, "r²SCAN": -0.8, "PBEsol": -0.62}, "principal_values_in_HSE06_MHz": [-18.6, -16.8, -15.7], "axis_of_b_in_HSE06": "0.88 0.44 -0.18"}, {"nucleus": "¹⁷O", "count": 1, "place_Å": "0.03 -2.66 -1.86", "from_the_nearest_atom_with_the_most_spin_Å": 2.79, "neighbours": "4 Hf at 2.12 to 2.24 Å", "spin_on_each_atom": {"HSE06": 0.024, "DD-PBE0": 0.024, "r²SCAN": 0.025, "PBEsol": 0.028}, "spin_in_its_sphere_in_HSE06": {"s": 0.001, "p": 0.018}, "isotropic_a_MHz": {"HSE06": -9.64, "DD-PBE0": -9.37, "r²SCAN": -10.8, "PBEsol": -7.37}, "core's_part_of_a_in_HSE06_MHz": 3.01, "axial_b_MHz": {"HSE06": -4.02, "DD-PBE0": -4.09, "r²SCAN": -4.38, "PBEsol": -4.56}, "principal_values_in_HSE06_MHz": [-17.7, -5.65, -5.59], "axis_of_b_in_HSE06": "-0.18 0.98 0.07", "quadrupole_coupling_eQVzz/h_MHz": {"HSE06": -1.54, "DD-PBE0": -1.54, "r²SCAN": -1.58, "PBEsol": -1.54}, "η_in_HSE06": 0.36}, {"nucleus": "¹⁷O", "count": 1, "place_Å": "0.56 0.01 -3.84", "from_the_nearest_atom_with_the_most_spin_Å": 2.81, "neighbours": "3 Hf at 2.03 to 2.15 Å", "spin_on_each_atom": {"HSE06": 0.022, "DD-PBE0": 0.022, "r²SCAN": 0.024, "PBEsol": 0.028}, "spin_in_its_sphere_in_HSE06": {"s": 0.001, "p": 0.019}, "isotropic_a_MHz": {"HSE06": -9.32, "DD-PBE0": -9.13, "r²SCAN": -10.3, "PBEsol": -8.33}, "core's_part_of_a_in_HSE06_MHz": 3.0, "axial_b_MHz": {"HSE06": -3.93, "DD-PBE0": -4.0, "r²SCAN": -4.22, "PBEsol": -4.58}, "principal_values_in_HSE06_MHz": [-17.2, -5.44, -5.35], "axis_of_b_in_HSE06": "-0.31 0.02 0.95", "quadrupole_coupling_eQVzz/h_MHz": {"HSE06": 1.92, "DD-PBE0": 1.88, "r²SCAN": 1.79, "PBEsol": 1.7}, "η_in_HSE06": 0.79}], "agreement_between_methods": {"about": "Each is against HSE06. The overlap is 1 − Σ|s − s′|/Σ(|s| + |s′|) over all atoms, and is 1 where their spins are the same. The counts and the mean are over the shells above that have a principal value of 5 MHz or more in HSE06, and the mean is of the changes' sizes, in the principal value whose axis lies nearest to that of HSE06's largest. DD-PBE0 has nearly HSE06's share of exact exchange in this host, so their agreement is little test.", "DD-PBE0": {"overlap_of_the_atoms'_spins": 0.99, "shells_with_the_same_sign_of_a": "8 of 8", "same_strongest_shell": true, "mean_change_in_the_largest_principal_value_percent": 2}, "r²SCAN": {"overlap_of_the_atoms'_spins": 0.98, "shells_with_the_same_sign_of_a": "8 of 8", "same_strongest_shell": true, "mean_change_in_the_largest_principal_value_percent": 14}, "PBEsol": {"overlap_of_the_atoms'_spins": 0.92, "shells_with_the_same_sign_of_a": "8 of 8", "same_strongest_shell": true, "mean_change_in_the_largest_principal_value_percent": 10}}, "host_crystal": {"space_group": "Pca2_1", "primitive_cell_Å": ["0.0000 5.0301 0.0000", "0.0000 0.0000 5.0588", "5.2461 0.0000 0.0000"], "supercell_matrix": [[-2, 1, -1], [1, -2, -1], [-1, -2, 1]], "nearest_image_Å": 12.4}, "run_times": ["a rough start in PBEsol or PBEsol+U, an HSE06 relaxation, and the couplings in HSE06 and then in the three other methods, in VASP (144 atoms): 5,188 s on 16 vCPUs (Intel Xeon)."]}